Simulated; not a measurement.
{"material": "amorphous SiO₂/largely crystalline HfO₂ with an oxide layer of 75% Be and 25% Ce", "family": "dipole layers between amorphous silica and largely crystalline hafnia", "design": {"dopant": "Be", "codopant": "Ce", "share": 25}, "added_cations_1e14_per_cm2": {"Be": 5.44, "Ce": 1.81}, "method": "Learned potentials made this structure. NEP89 quenched the two films, and PET-MAD relaxed them, and then, with every mass set to 25 u, melted the middle of the stack at 5000 K, held it at 3200 K for 4.5 ps, cooled it to 1400 K in 9 ps and then to 100 K, and relaxed it. r²SCAN at 500 eV (PAW, Γ point, dipole correction) then relaxed it for up to 12 steps, towards 0.12 eV/Å. Atoms tagged 0 stayed where the potentials put them, and those tagged 2 moved as one body. The undoped stacks' and crystalline oxides' values were calculated beforehand in the DFT code, with the same PAW files. A threshold shift is the vacuum step of a blank, which is the same stack with a layer of HfO₂, less this stack's.", "check_against_measurements": "This method missed its check: for six elements, differences between mean shifts were 0.32 V off, where 0.25 was allowed and predicting no change gives 0.44. That supports a large change's direction, and not its size. The other quantities are unchecked. No measured shift was compared for Be. No measured shift was compared for Ce.", "limits": "There is no silicon channel, gate metal or fixed charge, and the layer was put at the interface by hand. The potentials have no explicit long-range electrostatics. PET-MAD's energies favour large dipoles more than r²SCAN's do, so it probably exaggerates differences between layers. The slab's free faces can set its gap. The melt's height is fixed by an assumed volume for each oxide, which the added thickness mostly repeats.", "note": "This is one small glass. Its step scatters from glass to glass by 0.6 to 1.2 V, depending on the layer, so only the mean of many is a prediction. A state's shares are as the DFT code divides it among the atoms, and another division would give other shares.", "zero_of_the_shifts": "The blank only adds HfO₂ to HfO₂, which should shift nothing, yet its vacuum step lies 0.26 ± 0.05 V from that of the stack with no layer, for an unknown cause. So the zero of these shifts is unsure by about that much, and those from the blank were mostly more negative than the measured ones. This layer's mean shift is negative from the blank and positive from the stack with no layer, so the calculation doesn't show which way it moves a threshold.", "threshold_shift_of_all_cells_V": {"mean": -0.1, "standard_error": 0.067, "cells": 124, "mean_from_the_stack_with_no_layer": 0.153}, "r2SCAN": {"vacuum_step_hafnia_less_silica_eV": -0.866, "slab_gap_eV": 1.888, "highest_filled_state_shares": {"O": 0.95, "Si": 0.0, "Hf": 0.05, "Be": 0.0, "Ce": 0.0}, "lowest_empty_state_shares": {"O": 0.04, "Si": 0.0, "Hf": 0.0, "Be": 0.0, "Ce": 0.96}, "threshold_shift_V": -0.684, "largest_force_left_eV_per_angstrom": 0.087, "dopants": {"Be": {"effective_coordination_number": 2.96, "oxygen_bond_angstrom": 1.548, "share_of_its_oxygens_on_Si": 0.18, "share_of_its_oxygens_on_Hf": 0.82}, "Ce": {"effective_coordination_number": 4.61, "oxygen_bond_angstrom": 2.221, "share_of_its_oxygens_on_Si": 0.45, "share_of_its_oxygens_on_Hf": 0.45}}, "Si_O_Si_bridges": 44, "oxygens_on_one_Si": 8, "O_O_bonds": 0}, "structure_from_the_learned_potentials": {"cell_angstrom": [10.5, 10.5, 28.0], "elements": "O O Si O O O O O O O Si O O O Si Si O O Si Si O O Si Si O O Si O Si Si O Si Si Si Si Si O Si Si O Si O Si O O O O O Si O O O O O O Si O O O O O O O Si O O Si O O O O O Hf O O Hf O O O O O Hf Hf Hf O Hf O O O O Hf O O O Hf O O Hf Hf O O O O O O O Hf O O O Hf Hf Hf O O O O O O O O Hf O O O Hf Hf Hf O Hf O Hf O O Hf O O O O Hf Hf Hf O O O O Be Be O Be Be O Ce O Be Ce O O O O Be O", "tags": "010111010010110100001001011111000111000000000101000011110111110111111000211212212211112222212211112211211212211121122121221121121222211211221221111111111111111111", "positions_angstrom": [[8.918, 8.432, 8.299], [2.889, 0.246, 12.122], [9.775, 1.052, 7.065], [7.7, 10.038, 10.112], [9.678, 8.36, 10.834], [5.369, 0.698, 10.878], [4.837, 8.443, 7.897], [9.994, 6.778, 12.947], [6.283, 1.078, 8.513], [0.777, 1.049, 6.478], [5.657, 9.607, 13.529], [5.702, 6.305, 5.469], [0.799, 10.421, 10.676], [4.938, 6.676, 9.904], [7.134, 6.383, 6.341], [1.351, 10.186, 12.177], [3.78, 4.45, 5.214], [2.109, 9.531, 5.353], [1.842, 8.138, 6.194], [5.511, 2.351, 7.867], [4.565, 9.152, 14.628], [2.535, 3.349, 7.167], [4.111, 5.93, 5.864], [7.912, 3.81, 10.315], [6.579, 3.515, 7.644], [2.865, 7.829, 15.824], [0.505, 1.254, 9.849], [3.206, 5.502, 11.962], [0.234, 7.529, 11.725], [8.411, 8.572, 9.856], [4.159, 5.885, 7.488], [8.142, 3.76, 7.366], [2.794, 3.078, 8.736], [0.078, 1.513, 14.456], [1.957, 5.202, 10.972], [10.221, 3.379, 12.008], [8.94, 2.442, 6.766], [2.239, 0.499, 6.051], [9.228, 8.556, 6.708], [8.087, 7.658, 5.939], [5.133, 6.892, 8.332], [8.111, 5.044, 6.341], [3.501, 2.99, 5.903], [4.367, 2.756, 8.936], [4.866, 2.257, 6.393], [10.322, 2.223, 10.918], [2.849, 6.98, 5.546], [6.679, 4.825, 10.44], [3.508, 9.333, 8.226], [3.264, 0.193, 7.332], [6.653, 6.576, 7.883], [2.259, 8.384, 7.763], [7.383, 7.422, 10.364], [3.837, 4.404, 14.254], [1.058, 4.251, 11.959], [4.14, 10.199, 11.206], [0.204, 7.961, 6.251], [2.356, 4.396, 9.622], [7.457, 2.249, 10.498], [5.936, 6.414, 12.392], [4.854, 9.084, 12.151], [1.359, 1.48, 15.418], [8.663, 4.085, 8.877], [6.748, 0.853, 10.046], [3.531, 9.651, 9.805], [8.895, 4.193, 11.569], [6.248, 6.345, 10.824], [1.873, 1.861, 9.257], [0.404, 0.37, 13.317], [9.102, 10.183, 6.456], [2.8, 1.732, 5.12], [9.939, 0.973, 8.685], [10.393, 8.029, 22.453], [8.238, 7.5, 15.746], [7.545, 4.944, 16.832], [6.893, 2.781, 22.455], [3.027, 2.099, 18.012], [1.646, 4.074, 22.827], [3.393, 1.306, 21.066], [5.469, 6.557, 14.967], [10.391, 9.28, 20.869], [3.393, 2.779, 22.453], [5.161, 1.333, 17.377], [8.96, 6.455, 17.246], [3.554, 10.202, 16.954], [8.243, 3.583, 15.346], [8.643, 1.635, 22.88], [3.393, 6.556, 21.068], [6.894, 6.556, 21.067], [8.642, 9.324, 22.827], [8.643, 5.443, 21.355], [8.408, 0.14, 19.271], [10.394, 6.558, 21.064], [1.642, 1.633, 22.878], [1.538, 0.85, 17.355], [10.487, 5.055, 17.15], [5.075, 5.327, 19.088], [10.319, 3.958, 18.802], [3.393, 8.03, 22.454], [5.143, 1.633, 22.879], [1.862, 10.272, 19.096], [5.379, 7.981, 18.557], [10.392, 1.307, 21.067], [4.494, 2.467, 15.761], [4.21, 2.926, 12.267], [5.144, 6.883, 22.879], [5.248, 2.552, 13.824], [6.892, 9.279, 20.871], [10.392, 4.03, 20.873], [5.072, 0.015, 19.171], [6.938, 9.246, 18.763], [8.707, 1.171, 17.605], [6.894, 8.028, 22.454], [1.673, 4.796, 19.211], [10.128, 2.824, 13.536], [5.139, 4.074, 22.828], [8.64, 4.076, 22.829], [6.892, 3.646, 14.007], [6.893, 1.306, 21.068], [8.565, 8.168, 18.316], [8.645, 6.883, 22.88], [5.143, 0.193, 21.354], [0.268, 7.59, 17.35], [8.548, 2.793, 18.916], [3.393, 4.03, 20.869], [3.464, 3.893, 18.733], [6.991, 3.975, 18.562], [1.642, 0.194, 21.352], [9.252, 5.184, 14.75], [5.143, 5.444, 21.355], [5.142, 9.324, 22.828], [8.642, 0.195, 21.354], [6.893, 4.028, 20.871], [5.318, 2.813, 18.72], [3.498, 9.131, 18.791], [1.641, 9.324, 22.825], [6.817, 0.04, 17.214], [8.659, 5.34, 19.152], [3.393, 9.278, 20.87], [10.393, 2.78, 22.455], [1.771, 6.371, 16.764], [1.642, 5.444, 21.355], [1.642, 6.883, 22.88], [5.842, 0.7, 13.656], [7.103, 2.498, 16.886], [3.059, 7.186, 18.355], [9.966, 8.835, 17.804], [3.65, 9.13, 15.806], [10.214, 10.249, 17.257], [3.712, 3.872, 15.682], [4.551, 6.704, 18.545], [1.344, 8.571, 12.376], [7.521, 6.794, 13.988], [0.193, 2.205, 17.918], [0.024, 5.929, 14.162], [3.828, 6.82, 13.965], [1.074, 6.534, 10.725], [9.232, 1.677, 15.459], [1.4, 6.008, 14.828], [3.196, 4.724, 16.88], [3.589, 4.198, 12.722], [7.05, 8.832, 13.582]]}, "structure_after_r2SCAN": {"cell_angstrom": [10.5, 10.5, 28.0], "elements": "O O Si O O O O O O O Si O O O Si Si O O Si Si O O Si Si O O Si O Si Si O Si Si Si Si Si O Si Si O Si O Si O O O O O Si O O O O O O Si O O O O O O O Si O O Si O O O O O Hf O O Hf O O O O O Hf Hf Hf O Hf O O O O Hf O O O Hf O O Hf Hf O O O O O O O Hf O O O Hf Hf Hf O O O O O O O O Hf O O O Hf Hf Hf O Hf O Hf O O Hf O O O O Hf Hf Hf O O O O Be Be O Be Be O Ce O Be Ce O O O O Be O", "tags": "010111010010110100001001011111000111000000000101000011110111110111111000211212212211112222212211112211211212211121122121221121121222211211221221111111111111111111", "positions_angstrom": [[8.918, 8.432, 8.299], [3.01, 0.208, 12.108], [9.775, 1.052, 7.065], [7.781, 10.035, 10.107], [9.758, 8.295, 10.812], [5.44, 0.661, 10.839], [4.837, 8.443, 7.897], [10.215, 6.706, 12.915], [6.283, 1.078, 8.513], [0.777, 1.049, 6.478], [5.97, 9.516, 13.374], [5.702, 6.305, 5.469], [0.887, 10.395, 10.625], [4.979, 6.673, 9.91], [7.134, 6.383, 6.341], [1.472, 10.166, 12.116], [3.78, 4.45, 5.214], [2.109, 9.531, 5.353], [1.842, 8.138, 6.194], [5.511, 2.351, 7.867], [5.041, 8.988, 14.578], [2.535, 3.349, 7.167], [4.111, 5.93, 5.864], [7.954, 3.799, 10.326], [6.579, 3.515, 7.644], [3.265, 7.699, 15.713], [0.523, 1.237, 9.839], [3.356, 5.386, 11.926], [0.371, 7.507, 11.68], [8.468, 8.556, 9.866], [4.159, 5.885, 7.488], [8.142, 3.76, 7.366], [2.794, 3.078, 8.736], [0.357, 1.495, 14.405], [2.075, 5.178, 10.967], [10.304, 3.371, 11.995], [8.94, 2.442, 6.766], [2.239, 0.499, 6.051], [9.228, 8.556, 6.708], [8.087, 7.658, 5.939], [5.133, 6.892, 8.332], [8.111, 5.044, 6.341], [3.501, 2.99, 5.903], [4.367, 2.756, 8.936], [4.866, 2.257, 6.393], [10.36, 2.176, 10.947], [2.849, 6.98, 5.546], [6.719, 4.809, 10.455], [3.508, 9.333, 8.226], [3.264, 0.193, 7.332], [6.653, 6.576, 7.883], [2.259, 8.384, 7.763], [7.442, 7.403, 10.354], [4.181, 4.293, 14.154], [1.13, 4.244, 11.914], [4.242, 10.15, 11.181], [0.204, 7.961, 6.251], [2.39, 4.405, 9.587], [7.516, 2.235, 10.497], [6.033, 6.402, 12.385], [5.0, 9.032, 12.084], [1.688, 1.464, 15.293], [8.663, 4.085, 8.877], [6.814, 0.841, 10.022], [3.56, 9.626, 9.806], [8.968, 4.178, 11.563], [6.301, 6.338, 10.811], [1.872, 1.869, 9.247], [0.542, 0.368, 13.247], [9.102, 10.183, 6.456], [2.8, 1.732, 5.12], [9.939, 0.973, 8.685], [10.834, 7.899, 22.331], [8.528, 7.481, 15.671], [7.892, 4.855, 16.751], [7.333, 2.651, 22.333], [3.448, 1.982, 17.884], [2.086, 3.944, 22.705], [3.834, 1.176, 20.943], [5.861, 6.378, 14.942], [10.832, 9.15, 20.747], [3.834, 2.65, 22.331], [5.579, 1.228, 17.272], [9.344, 6.329, 17.087], [3.966, 10.075, 16.828], [8.58, 3.501, 15.276], [9.084, 1.505, 22.757], [3.834, 6.427, 20.945], [7.335, 6.426, 20.945], [9.082, 9.194, 22.705], [9.084, 5.314, 21.232], [8.839, -0.001, 19.155], [10.834, 6.428, 20.941], [2.082, 1.503, 22.755], [1.948, 0.737, 17.231], [10.9, 4.924, 17.036], [5.493, 5.212, 18.962], [10.74, 3.841, 18.69], [3.834, 7.9, 22.332], [5.583, 1.504, 22.757], [2.294, 10.166, 18.968], [5.801, 7.857, 18.45], [10.833, 1.177, 20.944], [4.889, 2.366, 15.651], [4.52, 2.86, 12.153], [5.584, 6.754, 22.757], [5.578, 2.482, 13.7], [7.333, 9.149, 20.748], [10.833, 3.901, 20.751], [5.5, -0.102, 19.048], [7.359, 9.128, 18.636], [9.118, 1.063, 17.519], [7.335, 7.899, 22.332], [2.1, 4.693, 19.084], [10.291, 2.834, 13.545], [5.579, 3.944, 22.706], [9.08, 3.946, 22.707], [7.246, 3.542, 13.923], [7.334, 1.177, 20.945], [8.974, 8.038, 18.186], [9.086, 6.753, 22.757], [5.584, 0.063, 21.232], [0.656, 7.476, 17.191], [8.968, 2.686, 18.795], [3.833, 3.9, 20.747], [3.884, 3.773, 18.617], [7.393, 3.866, 18.474], [2.082, 0.064, 21.23], [9.56, 5.193, 14.795], [5.583, 5.314, 21.233], [5.583, 9.194, 22.705], [9.082, 0.065, 21.232], [7.333, 3.899, 20.749], [5.725, 2.692, 18.629], [3.924, 9.018, 18.678], [2.082, 9.194, 22.703], [7.241, -0.063, 17.1], [9.091, 5.228, 19.022], [3.834, 9.148, 20.748], [10.834, 2.65, 22.333], [2.148, 6.236, 16.679], [2.083, 5.314, 21.233], [2.082, 6.754, 22.757], [6.128, 0.612, 13.513], [7.479, 2.407, 16.802], [3.474, 7.073, 18.228], [10.356, 8.713, 17.659], [4.081, 8.984, 15.714], [10.634, 10.131, 17.133], [4.101, 3.752, 15.586], [4.964, 6.588, 18.424], [1.446, 8.566, 12.327], [7.821, 6.759, 13.928], [0.63, 2.072, 17.854], [0.324, 5.878, 14.125], [4.193, 6.673, 13.918], [1.246, 6.539, 10.698], [9.559, 1.59, 15.432], [1.731, 5.922, 14.732], [3.599, 4.611, 16.763], [3.873, 4.105, 12.631], [7.374, 8.76, 13.278]]}, "run_times": ["melt and quench of 2 cells with the learned potential PET-MAD, 64 runs (162 atoms): 1,854 to 4,591 s each on 4 vCPUs (AMD EPYC, Intel Xeon).", "r²SCAN relaxation, 128 runs (162 atoms): 320 to 6,192 s each on 16 vCPUs (AMD EPYC, Intel Xeon).", "HSE06 single point, 4 runs (162 atoms): 455 to 1,738 s each on 16 vCPUs (AMD EPYC, Intel Xeon)."]}